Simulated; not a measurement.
{"material": "Ag(001) on MgCO₃(10−14) (calcite structure)", "family": "metal films on oxides and halides", "design": {"metal": "Ag(001)", "substrate": "MgCO3(10-14)"}, "interface": "Ag(001) on MgCO₃(10−14) (calcite structure)", "metal_structure": "fcc", "model": "A clean film on a clean face, at 0 K. It is strained to a common cell with at least six of its atoms to a layer, and never to a smaller one or a multiple of that, even where the two lattices match, so it usually meets the face at many different sites. The work of adhesion is the work to part them, or twice the metal's surface energy if that is less. The contact angle follows from it by the Young–Dupré equation.", "method": "r²SCAN+rVV10 with PAW at 450 eV, in the DFT code. The learned potential PET-MAD searched for the face's reconstruction and the film's placing, and DFT relaxed the lowest that it found, with the ceramic's lower half held and the film's outer layers rigid. There is no dipole correction. Each material's crystal and surface energy, and an insulator's band edges, were calculated once beforehand, and aren't among this design's timed runs.", "check_against_measurements": {"summary": "The work of adhesion was compared with published wetting, mostly read at second hand (Harding 1970, Ogino 1973, Li 1992, Gladkikh 2015, and others). Nearly all is of liquid drops, whose works were divided by 0.78, the median ratio of the liquids' measured tensions to the calculated surface energies. On 46 pairs, changes were 0.73 J/m² off, against 0.84 for predicting none, but changes of substrate alone were no better than predicting none, and Fe, Co and Ni on silica came out about 1 J/m² too low. So the least change is supported only for a change of metal. A single contact angle, fitted to all pairs, does better, at 0.60. Pairs that reacted in the laboratory were left out, though some are allowed here, such as Ti on MgO. The angle was not scored, and the height and the barrier are unchecked. Three pairs that were found later, on Y₂O₃ and BaTiO₃, were missed by 0.4 to 0.6 J/m², and leave those figures nearly as they are. Only 16 of the listed crystals were compared, so the rest are unchecked, as are films of Sb, Bi and compounds.", "properties": {"work of adhesion": {"bar": "missed, with an error in a change of 0.73 J/m² where at most 0.45 was allowed, and 73% of signs right where 80% were needed", "least_change_taken_as_resolved": "0.8 J/m²"}}, "failed": {"a work of adhesion's change between two substrates": "an error in a change of 0.68 J/m², against a bar of 0.45 and 0.60 for predicting no change"}}, "work_of_adhesion_J_per_m2": 0.47, "work_to_part_J_per_m2": 0.47, "work_to_part_before_sides_relax_J_per_m2": 0.49, "work_to_part_by_PET_MAD_J_per_m2": 0.26, "given_back_as_sides_relax_J_per_m2": {"film": 0.0, "ceramic": 0.02}, "contact_angle_degrees": 129, "metal_surface_energy_J_per_m2": 1.29, "ceramic_surface_energy_mean_of_both_faces_J_per_m2": 0.78, "first_layer_above_highest_ceramic_atom_angstrom": 2.48, "first_layer_to_nearest_ceramic_atom": {"Ag–O": {"least_angstrom": 2.53, "mean_angstrom": 2.95, "film_atoms": 12, "film_atoms_near_the_least": 5, "near_means_within_angstrom": 0.35}, "Ag–Mg": {"least_angstrom": 3.49, "mean_angstrom": 3.68, "film_atoms": 12, "film_atoms_near_the_least": 10, "near_means_within_angstrom": 0.35}, "Ag–C": {"least_angstrom": 3.36, "mean_angstrom": 3.6, "film_atoms": 12, "film_atoms_near_the_least": 8, "near_means_within_angstrom": 0.35}}, "in_the_top_angstrom_of_a_cell_of_the_bare_face": "4 O, 2 C and 2 Mg", "area_angstrom2": 101.0, "film_principal_strains": [0.0606, -0.0439], "angle_as_laid_between_film_shortest_in_plane_bond_and_face_shortest_repeat_degrees": 38.2, "k_mesh": [3, 2, 1], "electron_barrier_with_HSE06_edges_eV": 2.35, "ceramic_HSE06_gap_on_its_mesh_eV": 7.18, "barrier_range_over_the_middle_atoms_eV": 0.1, "barrier_definition": "The bulk's HSE06 conduction edge, lined up on the electrostatic potential at the slab's middle atoms, less the slab's r²SCAN+rVV10 Fermi level. The range is the span of those atoms' line-ups. That span is between single sites of a thin, relaxed slab, and isn't the mean's error. In 173 test designs the innermost atoms alone moved the mean by at most about 0.25 eV.", "bulk_HSE06_and_r2SCAN_edges_seconds_on_16_CPUs": 46, "crystals": ["MgCO₃ is indexed in R-3c, with a = 4.626 Å, c = 14.847 Å, as DFT relaxed it. It started from the Crystallography Open Database's entry 9000971, which PET-MAD relaxed first."], "structure_relaxed_by_PET_MAD": {"cell_angstrom": [[-8.627, 0.0, 0.0], [-1.186, -11.713, 0.0], [0.0, 0.0, 29.335]], "elements": ["O", "O", "O", "O", "O", "O", "Mg", "Mg", "Mg", "C", "C", "C", "Mg", "Mg", "Mg", "O", "O", "O", "C", "C", "C", "O", "O", "O", "O", "O", "O", "O", "O", "O", "O", "O", "O", "O", "O", "O", "Mg", "Mg", "Mg", "C", "C", "C", "Mg", "Mg", "Mg", "C", "C", "C", "O", "O", "O", "O", "O", "O", "O", "O", "O", "O", "O", "O", "O", "O", "O", "O", "O", "O", "Mg", "Mg", "Mg", "C", "C", "C", "Mg", "Mg", "Mg", "C", "C", "C", "O", "O", "O", "O", "O", "O", "O", "O", "O", "O", "O", "O", "O", "O", "O", "O", "O", "O", "Mg", "Mg", "Mg", "C", "C", "C", "Mg", "Mg", "Mg", "C", "C", "C", "O", "O", "O", "O", "O", "O", "O", "O", "O", "O", "O", "O", "Ag", "Ag", "Ag", "Ag", "Ag", "Ag", "Ag", "Ag", "Ag", "Ag", "Ag", "Ag", "Ag", "Ag", "Ag", "Ag", "Ag", "Ag", "Ag", "Ag", "Ag", "Ag", "Ag", "Ag", "Ag", "Ag", "Ag", "Ag", "Ag", "Ag", "Ag", "Ag", "Ag", "Ag", "Ag", "Ag", "Ag", "Ag", "Ag", "Ag", "Ag", "Ag", "Ag", "Ag", "Ag", "Ag", "Ag", "Ag"], "positions_angstrom": [[-8.747, -7.448, 5.5], [-6.266, -11.353, 5.5], [-2.6, -3.544, 5.5], [-4.908, -6.702, 5.5], [-2.427, -10.607, 5.5], [-7.388, -2.798, 5.5], [-7.927, -10.555, 6.334], [-4.261, -2.746, 6.334], [-1.781, -6.651, 6.334], [-7.691, -7.577, 6.169], [-5.211, -11.482, 6.169], [-1.545, -3.673, 6.169], [-4.891, -8.545, 6.333], [-1.225, -0.736, 6.333], [-7.371, -4.64, 6.333], [-2.785, -8.493, 6.12], [-7.746, -0.684, 6.12], [-5.265, -4.589, 6.12], [-2.095, -9.597, 6.169], [-7.056, -1.788, 6.169], [-4.575, -5.692, 6.169], [-6.986, -8.671, 6.12], [-3.32, -0.862, 6.12], [-0.839, -4.767, 6.12], [-1.046, -9.633, 6.952], [-6.007, -1.824, 6.952], [-3.526, -5.728, 6.952], [-7.278, -6.612, 6.953], [-4.797, -10.517, 6.953], [-1.131, -2.708, 6.953], [-4.968, -7.862, 8.246], [-1.302, -0.053, 8.246], [-7.448, -3.957, 8.246], [-1.194, -7.012, 8.247], [-7.341, -10.917, 8.247], [-3.675, -3.108, 8.247], [-6.711, -6.986, 8.938], [-4.231, -10.891, 8.938], [-0.565, -3.082, 8.938], [-3.918, -7.964, 8.981], [-0.252, -0.156, 8.981], [-6.398, -4.06, 8.981], [-1.143, -8.962, 8.938], [-6.103, -1.153, 8.938], [-3.623, -5.058, 8.938], [-6.987, -9.923, 8.982], [-3.321, -2.114, 8.982], [-0.841, -6.018, 8.982], [-7.676, -8.84, 8.958], [-4.01, -1.031, 8.958], [-1.53, -4.935, 8.958], [-5.711, -5.144, 8.958], [-3.231, -9.048, 8.958], [-8.191, -1.239, 8.958], [-8.429, -6.115, 9.723], [-5.948, -10.02, 9.723], [-2.282, -2.211, 9.723], [-9.71, -10.888, 9.723], [-6.044, -3.079, 9.723], [-3.564, -6.983, 9.723], [-6.109, -7.363, 10.945], [-3.622, -11.267, 10.951], [-8.585, -3.455, 10.951], [-1.222, -8.255, 10.95], [-6.184, -0.44, 10.956], [-3.705, -4.349, 10.949], [-9.1, -11.266, 11.677], [-5.436, -3.456, 11.672], [-2.952, -7.367, 11.669], [-8.821, -8.339, 11.702], [-5.155, -0.529, 11.705], [-2.675, -4.436, 11.696], [-6.033, -9.307, 11.679], [-2.369, -1.497, 11.679], [-8.514, -5.399, 11.675], [-5.747, -6.395, 11.692], [-3.265, -10.301, 11.703], [-8.226, -2.487, 11.7], [-6.431, -5.31, 11.751], [-3.949, -9.216, 11.756], [-0.281, -1.4, 11.75], [-8.128, -9.42, 11.756], [-4.463, -1.609, 11.748], [-1.981, -5.516, 11.743], [-4.689, -6.51, 12.422], [-2.212, -10.417, 12.442], [-7.172, -2.602, 12.437], [-8.479, -7.335, 12.438], [-5.999, -11.242, 12.447], [-2.334, -3.436, 12.437], [-2.39, -7.738, 13.726], [-8.53, -11.632, 13.768], [-4.887, -3.823, 13.74], [-6.128, -8.638, 13.76], [-2.469, -0.826, 13.748], [-8.604, -4.734, 13.761], [-7.877, -7.696, 14.324], [-5.399, -11.592, 14.34], [-1.733, -3.801, 14.324], [-5.087, -8.656, 14.532], [-1.43, -0.874, 14.518], [-7.572, -4.768, 14.54], [-2.286, -9.723, 14.329], [-7.245, -1.902, 14.322], [-4.763, -5.801, 14.295], [-8.133, -10.679, 14.548], [-4.473, -2.873, 14.516], [-1.992, -6.784, 14.501], [-8.827, -9.585, 14.618], [-5.157, -1.776, 14.598], [-2.68, -5.689, 14.577], [-6.877, -5.862, 14.628], [-4.395, -9.755, 14.634], [-0.734, -1.968, 14.586], [-0.927, -6.923, 15.185], [-7.07, -10.81, 15.236], [-3.403, -3.02, 15.188], [-4.747, -7.624, 15.181], [-2.28, -11.574, 15.207], [-7.24, -3.739, 15.209], [-10.736, -18.196, 17.637], [-10.447, -15.288, 17.71], [-10.129, -12.371, 17.644], [-11.025, -21.148, 17.708], [-7.87, -18.291, 17.677], [-7.57, -15.368, 17.632], [-7.262, -12.447, 17.671], [-8.155, -21.215, 17.644], [-13.627, -18.277, 17.686], [-13.306, -15.346, 17.66], [-13.029, -12.411, 17.71], [-13.891, -21.22, 17.67], [-12.324, -19.713, 19.714], [-12.03, -16.8, 19.695], [-11.73, -13.862, 19.727], [-11.422, -10.94, 19.707], [-9.446, -19.718, 19.682], [-9.152, -16.802, 19.706], [-8.849, -13.863, 19.683], [-8.548, -10.947, 19.698], [-6.576, -19.75, 19.695], [-6.283, -16.798, 19.691], [-5.985, -13.9, 19.7], [-5.686, -10.946, 19.709], [-10.74, -18.267, 21.797], [-10.443, -15.338, 21.797], [-10.147, -12.41, 21.797], [-11.036, -21.195, 21.797], [-7.864, -18.267, 21.797], [-7.568, -15.338, 21.797], [-7.271, -12.41, 21.797], [-8.16, -21.195, 21.797], [-13.615, -18.267, 21.797], [-13.319, -15.338, 21.797], [-13.022, -12.41, 21.797], [-13.912, -21.195, 21.797], [-12.326, -19.731, 23.835], [-12.029, -16.802, 23.835], [-11.733, -13.874, 23.835], [-11.436, -10.946, 23.835], [-9.45, -19.731, 23.835], [-9.154, -16.802, 23.835], [-8.857, -13.874, 23.835], [-8.561, -10.946, 23.835], [-6.574, -19.731, 23.835], [-6.278, -16.802, 23.835], [-5.982, -13.874, 23.835], [-5.685, -10.946, 23.835]]}, "structure_relaxed_by_DFT": {"cell_angstrom": [[-8.627, 0.0, 0.0], [-1.186, -11.713, 0.0], [0.0, 0.0, 29.335]], "elements": ["O", "O", "O", "O", "O", "O", "Mg", "Mg", "Mg", "C", "C", "C", "Mg", "Mg", "Mg", "O", "O", "O", "C", "C", "C", "O", "O", "O", "O", "O", "O", "O", "O", "O", "O", "O", "O", "O", "O", "O", "Mg", "Mg", "Mg", "C", "C", "C", "Mg", "Mg", "Mg", "C", "C", "C", "O", "O", "O", "O", "O", "O", "O", "O", "O", "O", "O", "O", "O", "O", "O", "O", "O", "O", "Mg", "Mg", "Mg", "C", "C", "C", "Mg", "Mg", "Mg", "C", "C", "C", "O", "O", "O", "O", "O", "O", "O", "O", "O", "O", "O", "O", "O", "O", "O", "O", "O", "O", "Mg", "Mg", "Mg", "C", "C", "C", "Mg", "Mg", "Mg", "C", "C", "C", "O", "O", "O", "O", "O", "O", "O", "O", "O", "O", "O", "O", "Ag", "Ag", "Ag", "Ag", "Ag", "Ag", "Ag", "Ag", "Ag", "Ag", "Ag", "Ag", "Ag", "Ag", "Ag", "Ag", "Ag", "Ag", "Ag", "Ag", "Ag", "Ag", "Ag", "Ag", "Ag", "Ag", "Ag", "Ag", "Ag", "Ag", "Ag", "Ag", "Ag", "Ag", "Ag", "Ag", "Ag", "Ag", "Ag", "Ag", "Ag", "Ag", "Ag", "Ag", "Ag", "Ag", "Ag", "Ag"], "positions_angstrom": [[-8.747, -7.448, 5.5], [-6.266, -11.353, 5.5], [-2.6, -3.544, 5.5], [-4.908, -6.702, 5.5], [-2.427, -10.607, 5.5], [-7.388, -2.798, 5.5], [-7.927, -10.555, 6.334], [-4.261, -2.746, 6.334], [-1.781, -6.651, 6.334], [-7.691, -7.577, 6.169], [-5.211, -11.482, 6.169], [-1.545, -3.673, 6.169], [-4.891, -8.545, 6.333], [-1.225, -0.736, 6.333], [-7.371, -4.64, 6.333], [-2.785, -8.493, 6.12], [-7.746, -0.684, 6.12], [-5.265, -4.589, 6.12], [-2.095, -9.597, 6.169], [-7.056, -1.788, 6.169], [-4.575, -5.692, 6.169], [-6.986, -8.671, 6.12], [-3.32, -0.862, 6.12], [-0.839, -4.767, 6.12], [-1.046, -9.633, 6.952], [-6.007, -1.824, 6.952], [-3.526, -5.728, 6.952], [-7.278, -6.612, 6.953], [-4.797, -10.517, 6.953], [-1.131, -2.708, 6.953], [-4.968, -7.862, 8.246], [-1.302, -0.053, 8.246], [-7.448, -3.957, 8.246], [-1.194, -7.012, 8.247], [-7.341, -10.917, 8.247], [-3.675, -3.108, 8.247], [-6.711, -6.986, 8.938], [-4.231, -10.891, 8.938], [-0.565, -3.082, 8.938], [-3.918, -7.964, 8.981], [-0.252, -0.156, 8.981], [-6.398, -4.06, 8.981], [-1.143, -8.962, 8.938], [-6.103, -1.153, 8.938], [-3.623, -5.058, 8.938], [-6.987, -9.923, 8.982], [-3.321, -2.114, 8.982], [-0.841, -6.018, 8.982], [-7.676, -8.84, 8.958], [-4.01, -1.031, 8.958], [-1.53, -4.935, 8.958], [-5.711, -5.144, 8.958], [-3.231, -9.048, 8.958], [-8.191, -1.239, 8.958], [-8.429, -6.115, 9.723], [-5.948, -10.02, 9.723], [-2.282, -2.211, 9.723], [-9.71, -10.888, 9.723], [-6.044, -3.079, 9.723], [-3.564, -6.983, 9.723], [-6.102, -7.366, 10.924], [-3.618, -11.269, 10.927], [-8.58, -3.46, 10.929], [-1.222, -8.245, 10.929], [-6.188, -0.434, 10.931], [-3.709, -4.342, 10.925], [-9.108, -11.272, 11.71], [-5.444, -3.463, 11.708], [-2.959, -7.372, 11.709], [-8.82, -8.342, 11.688], [-5.156, -0.533, 11.687], [-2.676, -4.439, 11.679], [-6.044, -9.309, 11.708], [-2.378, -1.497, 11.708], [-8.524, -5.403, 11.707], [-5.752, -6.39, 11.679], [-3.27, -10.295, 11.685], [-8.23, -2.483, 11.684], [-6.442, -5.306, 11.704], [-3.96, -9.211, 11.706], [-0.292, -1.398, 11.7], [-8.132, -9.428, 11.71], [-4.467, -1.618, 11.702], [-1.985, -5.523, 11.699], [-4.707, -6.495, 12.42], [-2.229, -10.401, 12.433], [-7.191, -2.589, 12.432], [-8.473, -7.355, 12.434], [-5.996, -11.26, 12.435], [-2.33, -3.452, 12.425], [-2.39, -7.752, 13.69], [-8.538, -11.653, 13.73], [-4.886, -3.842, 13.705], [-6.149, -8.629, 13.72], [-2.486, -0.818, 13.702], [-8.624, -4.726, 13.728], [-7.878, -7.72, 14.38], [-5.401, -11.613, 14.382], [-1.735, -3.815, 14.364], [-5.087, -8.663, 14.476], [-1.432, -0.875, 14.465], [-7.573, -4.77, 14.495], [-2.308, -9.712, 14.377], [-7.271, -1.894, 14.375], [-4.784, -5.793, 14.35], [-8.136, -10.678, 14.493], [-4.474, -2.866, 14.465], [-1.993, -6.779, 14.456], [-8.844, -9.589, 14.54], [-5.175, -1.776, 14.515], [-2.693, -5.688, 14.504], [-6.884, -5.87, 14.55], [-4.404, -9.769, 14.538], [-0.744, -1.976, 14.502], [-0.934, -6.902, 15.136], [-7.074, -10.789, 15.17], [-3.407, -2.986, 15.132], [-4.729, -7.644, 15.125], [-2.274, -11.587, 15.153], [-7.232, -3.752, 15.165], [-10.726, -18.225, 17.639], [-10.454, -15.309, 17.675], [-10.122, -12.39, 17.627], [-11.037, -21.155, 17.679], [-7.851, -18.298, 17.653], [-7.564, -15.364, 17.644], [-7.263, -12.443, 17.648], [-8.162, -21.188, 17.631], [-13.614, -18.271, 17.678], [-13.314, -15.367, 17.642], [-13.028, -12.411, 17.685], [-13.89, -21.219, 17.655], [-12.323, -19.725, 19.666], [-12.023, -16.801, 19.653], [-11.731, -13.871, 19.666], [-11.428, -10.949, 19.66], [-9.442, -19.724, 19.643], [-9.148, -16.802, 19.644], [-8.853, -13.865, 19.641], [-8.558, -10.947, 19.648], [-6.573, -19.75, 19.658], [-6.279, -16.806, 19.65], [-5.982, -13.893, 19.651], [-5.692, -10.947, 19.65], [-10.74, -18.27, 21.686], [-10.443, -15.341, 21.686], [-10.147, -12.413, 21.686], [-11.036, -21.198, 21.686], [-7.864, -18.27, 21.686], [-7.568, -15.341, 21.686], [-7.271, -12.413, 21.686], [-8.161, -21.198, 21.686], [-13.615, -18.27, 21.686], [-13.319, -15.341, 21.686], [-13.022, -12.413, 21.686], [-13.912, -21.198, 21.686], [-12.326, -19.734, 23.724], [-12.029, -16.806, 23.724], [-11.733, -13.877, 23.724], [-11.436, -10.949, 23.724], [-9.45, -19.734, 23.724], [-9.154, -16.806, 23.724], [-8.857, -13.877, 23.724], [-8.561, -10.949, 23.724], [-6.574, -19.734, 23.724], [-6.278, -16.806, 23.724], [-5.982, -13.877, 23.724], [-5.685, -10.949, 23.724]]}, "run_times": ["search of a film's placings with PET-MAD (168 atoms): 137 s on 16 vCPUs (AMD EPYC).", "r²SCAN+rVV10 relaxation of a slab, 5 runs (48 to 168 atoms): 63 to 283 s each on 16 vCPUs (AMD EPYC, Intel Xeon).", "r²SCAN+rVV10 levels of a slab (168 atoms): 107 s on 16 vCPUs (AMD EPYC)."]}